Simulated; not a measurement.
{"material": "amorphous Si₄₄Ge₁₉Te₃₇", "nominal_atomic_percent": {"Ge": 19.0, "Si": 44.0, "Te": 37.0}, "how_its_cells_were_made": "A learned potential (a NEP) cooled 6 melts of about 100 atoms (starting temperature 1200 K) at 0.7 K/ps, under 0.3 GPa, and another, PET-MAD, annealed them. VASP, in r²SCAN+rVV10 without spin, then relaxed each glass's atoms and volume at 0 K. The melts were cooled under a load, which was chosen to bring six trial glasses near their measured densities. So fast a quench leaves more disorder than a real glass has, and the composition may really crystallise or unmix.", "cell": "Number 4 of 6. One cell's values scatter about the glass's.", "atoms_in_the_cell": {"Ge": 19, "Si": 44, "Te": 37}, "structure": {"method": "A learned potential's quench, last relaxed in r²SCAN+rVV10 by our DFT code.", "cubic_cell_side_angstrom": 14.193, "positions_angstrom": {"Ge": [[12.34, 13.22, 2.74], [7.55, 12.54, 10.24], [9.88, 14.12, 6.29], [10.85, 11.41, 3.6], [6.42, 1.82, 10.75], [4.22, 8.58, 11.3], [10.46, 2.08, 9.27], [6.96, 12.15, 13.98], [12.66, 11.3, 10.73], [3.93, 2.67, 1.89], [6.15, 7.35, 0.97], [0.68, 13.85, 5.93], [5.61, 13.47, 1.4], [1.69, 10.19, 7.52], [10.14, 13.84, 8.83], [4.51, 4.24, 9.05], [13.03, 4.8, 10.65], [8.91, 11.12, 12.19], [12.32, 2.45, 10.85]], "Si": [[5.63, 1.54, 0.61], [1.19, 5.11, 10.41], [2.11, 2.87, 0.3], [10.04, 5.38, 1.48], [10.47, 4.37, 13.53], [12.03, 9.3, 0.67], [2.0, 6.34, 6.16], [1.53, 5.21, 0.48], [0.37, 8.37, 8.5], [10.59, 11.03, 13.92], [4.51, 0.19, 5.15], [5.87, 1.6, 6.5], [6.69, 5.09, 5.98], [9.98, 5.88, 8.86], [13.95, 0.81, 10.05], [8.84, 3.84, 8.74], [12.56, 13.18, 9.11], [2.73, 1.93, 12.32], [8.15, 7.19, 12.13], [6.46, 5.56, 3.66], [3.19, 4.46, 5.23], [0.12, 9.43, 10.62], [8.12, 1.63, 5.69], [8.61, 3.8, 6.4], [12.17, 5.24, 8.48], [3.1, 1.29, 3.65], [10.06, 7.22, 10.78], [7.28, 9.35, 12.08], [11.52, 5.97, 12.13], [0.14, 8.38, 12.72], [6.75, 3.99, 9.84], [6.93, 3.44, 0.39], [1.84, 14.01, 2.38], [4.3, 4.75, 3.14], [4.87, 3.77, 6.71], [2.64, 3.26, 10.35], [9.53, 6.94, 6.83], [4.95, 1.16, 12.54], [12.55, 7.28, 13.72], [8.47, 3.49, 12.85], [7.13, 5.09, 11.8], [7.98, 4.38, 2.28], [12.97, 7.12, 7.3], [1.73, 6.48, 8.55]], "Te": [[8.71, 1.14, 11.89], [5.56, 9.77, 13.96], [0.21, 1.39, 1.23], [9.23, 12.07, 1.59], [1.28, 14.09, 11.86], [13.9, 6.16, 5.15], [2.91, 8.65, 5.66], [5.19, 12.88, 11.88], [13.34, 5.62, 1.26], [11.69, 0.81, 4.56], [4.18, 6.87, 8.99], [2.45, 10.49, 10.55], [0.58, 12.24, 3.69], [10.35, 9.83, 10.22], [5.06, 4.68, 13.21], [9.23, 11.67, 5.64], [0.37, 9.97, 0.45], [7.83, 1.94, 3.17], [1.42, 2.04, 8.51], [8.93, 7.52, 0.37], [11.18, 8.83, 6.72], [13.35, 11.9, 7.05], [11.86, 2.27, 13.43], [3.19, 12.79, 0.65], [2.94, 6.62, 2.07], [11.5, 8.9, 3.11], [1.35, 2.83, 4.69], [12.24, 12.67, 12.93], [10.12, 5.29, 5.01], [2.04, 6.6, 12.46], [5.57, 0.34, 8.74], [3.17, 12.81, 6.59], [6.28, 9.97, 9.83], [6.46, 8.08, 3.49], [12.12, 2.99, 7.32], [7.06, 7.38, 7.03], [6.11, 12.86, 3.85]]}}, "density": {"method": "The volume that VASP's r²SCAN+rVV10 gave after the learned potential's quench.", "known_error": "It was about 4% under the measured density in 32 chalcogenide glasses and films.", "g_per_cm3": 4.26}, "thermal_conductivity": {"method": "Calculated by the harmonic theory of Allen and Feldman, in r²SCAN+rVV10 without spin, by our plane-wave PAW DFT code. That relaxed the cell's atoms again at its volume, to 0.003 eV/Å, and found its force constants by perturbation theory, at 300 eV and Γ. They were interpolated to 4×4×4 wavevectors, with the long-ranged forces of the Born charges. A mode's diffusivity sums its couplings to the others by the heat flux, and we gave that sum's delta function a Gaussian's standard deviation of 0.51 meV, which is four spacings of the lower half of the modes. The modes have Bose–Einstein statistics, and the structure is frozen at every temperature. Anharmonicity, the long free paths of sound waves, any electrons' heat and a film's interfaces are left out.", "known_error": "It usually reads low, and it failed its check on changes. For about 35 chalcogenide glasses and films at room temperature, it gave a median of about 0.75 of the measured value, and 0.6 to 1.15 for eight in ten. Most bulk selenides read about 0.7, as did Ge₂Sb₂Te₅, the best-measured film, while one laboratory's films and two Te-rich glasses mostly read high. It followed the changes among bulk Ge–Ga–Se glasses, but among like tellurides it did worse than assuming none. Other temperatures are unchecked, and many such glasses soften or crystallise below 600 K.", "at_300_k_w_per_m_k": 0.167, "along_x_y_and_z_at_300_k_w_per_m_k": [0.182, 0.137, 0.183], "by_temperature_w_per_m_k": {"100 K": 0.14, "150 K": 0.154, "200 K": 0.161, "250 K": 0.165, "300 K": 0.167, "400 K": 0.17, "500 K": 0.171, "600 K": 0.172}}, "dielectric_response": {"method": "Perturbation theory in r²SCAN+rVV10 by our DFT code, on one shifted k-point, with the ions' part from the harmonic modes at Γ. One soft mode can dominate that part in a cell.", "known_error": "These weren't checked against measurements, and defect levels in a quenched cell's gap can inflate them. In 99 chalcogenide cells the electronic constant was a median 6% above that of a method in VASP, and the static one 9%. In this cell, the program warned that the k-points may be too few for this response.", "electronic_dielectric_constant": 13.4, "static_dielectric_constant": 17.1, "mean_born_charges_e": {"Ge": 1.28, "Si": 0.62, "Te": -1.39}}, "run_times": ["r²SCAN+rVV10 relaxation, perturbation theory with a field and Allen–Feldman sums in our DFT code (100 atoms): 688 s on 16 vCPUs (AMD EPYC)."]}